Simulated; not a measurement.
{"formula": "Pa2ICl8", "space_group": "C2/m", "property": "Bader charges", "method": {"name": "r²SCAN+rVV10, with Bader's analysis of the density", "program": "our DFT code", "known_error": "In our tests on over 100 crystals, our DFT code's and VASP's mean charges of an element differed by 0.01 e in the median, and by about 0.3 e at most, in perchlorates, where our DFT code's match a calculation with all the electrons."}, "notes": ["Sites are numbered by element in the order of the structure's list, and are given only where an element's atoms differ by 0.05 e or more.", "A Bader charge is not an oxidation state: in a salt it's usually smaller, and in an alloy it also counts how the atoms share the space.", "Our own script averages the atoms' charges, and gives any maximum of the density on a bond between two like atoms of a non-metal or metalloid to those atoms.", "The values leave out spin–orbit coupling.", "The remaining notes are on the crystal's structure and ground state.", "Few compounds of Pa have been made, so a missing competing phase is likelier than usual.", "A partly filled 5f shell has several states in r²SCAN, and a calculation can end in one that is up to 0.1 eV per atom above the lowest, with another gap and another ranking of the magnetic orders.", "r²SCAN puts the filled 5f levels of protactinium too high and the empty ones too low, so the real gap may be much wider than r²SCAN's, as it was by 1.5 to 2 eV in our tests of three dioxides.", "With spin–orbit coupling a gap in r²SCAN+rVV10 is usually too narrow, so it needn't be nearer the real one than the gap without.", "r²SCAN+rVV10 can choose the wrong magnetic order, or give one to a crystal that really has none."], "caution": "The crystal's structure or ground state is in some doubt; see the notes after the results.", "values": {"mean_charges_e": {"Pa": 2.52, "I": -0.51, "Cl": -0.57}, "charges_of_unlike_sites_e": {"Cl1": -0.62, "Cl2": -0.56, "Cl3": -0.55}, "mean_basin_volumes_Å3": {"Pa": 19.2, "I": 52.0, "Cl": 33.4}}, "structure": {"cell": {"a": 7.428, "b": 11.282, "c": 9.377, "beta": 100.5}, "sites": [["Pa", "4i", 0.1395, 0, 0.7088], ["I", "2a", 0, 0, 0], ["Cl", "4i", 0.2145, 0, 0.4397], ["Cl", "4i", 0.4732, 0, 0.8127], ["Cl", "8j", 0.1266, 0.222, 0.7029]], "relaxed_in": "r²SCAN+rVV10", "starting_structure": "a calculated one from the Alexandria database"}, "ground_state": {"method": "r²SCAN+rVV10", "program": "our DFT code", "energy_above_hull_meV_per_atom": 96, "magnetic_order": "ferromagnetic", "kind_of_order_is_decided_in_this_method": false}, "notes_on_the_results": {"notes": ["The basins leave out 7% of the cell, where the density is under 0.001 electrons per bohr³.", "The remaining notes are on the crystal's structure and ground state.", "The ground state's moments on protactinium are the spins alone, without the orbital moments that spin–orbit coupling brings. The real moments on protactinium, and their order, may be quite different, or they may vanish.", "The magnetic order is undecided, since the lowest states are too close to rank with confidence."]}, "run_times": {"this_property": ["Our DFT code, r²SCAN+rVV10 single point with Bader charges (11 atoms, 240 k-points, spin-polarised): 1.8 min on 16 vCPUs (Intel Xeon)."]}}